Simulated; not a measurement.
{"subject": "Diffusion of one Al adatom on monolayer MoS₂ under 1.5% of biaxial tension", "series": ["Adatoms on monolayer MoS₂ under 1.5% of biaxial tension, in which the adatom changes", "Al adatoms on monolayer MoS₂, under strain, in which the biaxial strain changes"], "substrate": "The cell has Mo₁₆S₃₂ and one adatom, in 12.88 × 12.88 Å at 60°, and is 18.6 Å high. The sheet is free-standing, with no atom held, and its unstrained r²SCAN+rVV10 lattice constant is 3.172 Å. The clean slab was relaxed in each semilocal method, also from one random shake, which found nothing lower by over 0.02 eV.", "method": {"r²SCAN+rVV10": "Plane-wave PAW in the DFT code, with a cutoff of 450 eV (the middle of a smooth one), 2 × 2 k-points centred on Γ, Gaussian smearing of 0.01 eV extrapolated to zero, and a dipole correction. Spin is collinear, with a free moment. Each site and saddle is converged to 0.03 eV/Å on DFT's own forces, and each saddle's DFT curvature along its path is negative or nearly zero, unless a doubt says otherwise. Forces had an SCF tolerance of 1e-6 eV an atom, which is looser than the default. Each energy had the default, and the program's search for lower electronic states.", "rev-vdW-DF2": "Converged in the same way at its own lattice constant (-0.1%), with a cutoff of 420 eV. Its points began at r²SCAN+rVV10's, and it had no search of its own for other sites or paths.", "PBEsol": "Converged in the same way at its own lattice constant (-1.0%), with a cutoff of 420 eV. Its points began at r²SCAN+rVV10's, and it had no search of its own for other sites or paths.", "HSE06+D3(BJ)": "Single points on r²SCAN+rVV10's structures, at 420 eV, with the search for lower electronic states. D3 has its published weights, under which its coefficients can jump along a path, so the barriers are HSE06's without it. Only each route's highest saddle was repeated.", "search": "The learned potential PET-MAD-S v1.6.0, corrected to this case's 28 r²SCAN+rVV10 points, proposed the structures. From 6 unlike places it found 2 sites and traced 2 paths between sites. Exchange with the surface's atoms isn't covered. Every energy here is DFT's, but which sites a saddle joins, and the stability of each point in other directions, rest on that corrected potential.", "left_out": "The energies have no zero-point or thermal part, and no spin–orbit coupling. The cell is neutral, and the surface has no defects but those named."}, "known_errors": ["Against 87 measured barriers on flat faces, mostly of metals, r²SCAN+rVV10's median error is 26% (0.08 eV), more often too high than too low, which misses our mark of 20%. Between cases that share an adatom or a substrate and differ by over 0.1 eV, it has the right order in 169 of 186 pairs, with a mean error of 47% of the mean difference. The measurements have errors too, and those of different laboratories sometimes differ severalfold. Only 9 of them aren't on metals (Ge(001), Si(001), TiO2(110), graphene), and there the median error is 31% (0.09 eV), or 26% in PBEsol.", "Against 26 measured adsorption energies of metal atoms, nearly all on metals, r²SCAN+rVV10's median error is 26% (0.53 eV; always guessing the measured median gives 15%), and it binds too strongly in 21. That misses our mark of 10%.", "A harder search from other starts, begun on another potential, was made for 10 random cases of this sort. It changed 1 of 8 barriers by over 0.03 eV (+0.03 eV), and 1 more had a value in only one of the searches. Rearranged structures are only met by chance, and it met one over 0.1 eV below the usual search's lowest in none of those cases. In one its lowest site was 0.4 eV (15%) higher.", "In 5 random cases on sheets, a wider cell changed barriers by a mean of 0.01 eV (2% of their mean size) and at most 0.02 eV, and adsorption energies by a mean of 0.03 eV (1% of their mean size) and at most 0.08 eV. In 1 case the larger cell gave no barrier."], "meanings": "An adsorption energy is from the clean slab and the free atom, and is negative where the atom binds. A barrier for hopping is the highest saddle on the lowest route that was found from the adatom's lowest site to a copy of it, less that site's energy. A structure counts as rearranged, and not as a site, if an atom of the slab has left its place, or if the adatom lies over 2 Å below where it would touch the slab from above (by covalent radii).", "doubts": ["Some of these results are doubtful; see the notes after them."], "energies_eV": {"barrier for hopping, in the easiest direction": {"r²SCAN+rVV10": 0.278, "rev-vdW-DF2": 0.236, "PBEsol": 0.269, "HSE06": 0.25}, "adsorption energy": {"r²SCAN+rVV10": -1.762, "rev-vdW-DF2": -1.686, "PBEsol": -1.784, "HSE06+D3(BJ)": -1.961}}, "agreement_between_methods": ["The barrier for hopping spans 0.042 eV among these 4 methods, or 16% of their mean size.", "The adsorption energy spans 0.275 eV among these 4 methods, or 15% of their mean size.", "They agree on the sign of each energy that more than one of them gives."], "rates_per_second": {"about": "At 25, 100, 250 and 400 °C, for crossing one copy of that saddle from the site that its barrier counts from, by transition-state theory with no tunnelling or recrossing. Every method takes r²SCAN+rVV10's prefactors, which treat the adatom alone, on a held slab, as a quantum harmonic oscillator. The prefactors haven't been checked against measurements, and an error of 0.1 eV in a barrier changes a rate 49-fold at 25 °C and 5.6-fold at 400 °C.", "hopping, in the easiest direction": {"prefactor": "4.6e12, 4.5e12, 4.5e12, 4.5e12 (from vibrations of 4.2, 4.2 and 5.7 THz at the site, and 4.1 and 5.6 THz across the saddle)", "r²SCAN+rVV10": "9.1e7, 8.0e8, 9.4e9, 3.7e10", "rev-vdW-DF2": "4.7e8, 2.9e9, 2.4e10, 7.7e10", "PBEsol": "1.3e8, 1.1e9, 1.2e10, 4.3e10", "HSE06": "2.7e8, 1.9e9, 1.8e10, 6.0e10", "fastest_over_slowest": "5.1, 3.7, 2.5, 2.1"}}, "routes_in_r²SCAN+rVV10": {"barrier for hopping, in the easiest direction": "Routes of this height span the whole plane. On the corrected potential one of them has 1 move, of 3.2 Å, and advances by (3.2, 0.0) Å."}, "sites_and_saddles_in_r²SCAN+rVV10": {"lowest site": {"place": "the site above Mo", "nearest_neighbours_A": "2 S at 2.56, 1 S at 2.57, 1 Mo at 3.26", "height_over_the_clean_slab's_outermost_atom_A": 1.74, "most_displaced_atom_of_the_slab": "S, by 0.04 Å", "adatom's_Bader_charge_e": 1.02, "adatom's_Hirshfeld_moment_muB": -0.01, "cell's_moment_muB": 1.0, "atoms_around_the_adatom_A": "Al 0.00 0.00 0.00; S 0.00 -1.89 -1.73; S 1.64 0.95 -1.73; S -1.64 0.95 -1.73; Mo 0.00 0.00 -3.26; S 3.24 -1.87 -1.73; S -3.24 -1.87 -1.73; S 0.00 3.75 -1.73"}, "saddle of the hop": {"energy_over_the_lowest_site_eV": 0.278, "place": "0.6 Å from a hexagon's centre", "nearest_neighbours_A": "1 S at 2.53, 1 S at 2.54, 1 S at 3.12, 1 S at 3.62, 1 Mo at 3.65", "height_over_the_clean_slab's_outermost_atom_A": 1.9, "most_displaced_atom_of_the_slab": "Mo, by 0.04 Å", "adatom's_Bader_charge_e": 0.96, "adatom's_Hirshfeld_moment_muB": 0.01, "cell's_moment_muB": 1.0, "highest_filled_and_lowest_empty_level_at_the_sampled_k_points_from_the_vacuum_eV": {"HSE06+D3(BJ)": [-4.13, -3.91]}, "adatom's_rough_share_of_the_motion_along_the_path": 0.96, "atoms_around_the_adatom_A": "Al 0.00 0.00 0.00; S -0.57 1.56 -1.91; S 1.07 -1.28 -1.91; S -2.16 -1.25 -1.88; S 2.68 1.54 -1.89; Mo 1.08 0.61 -3.43; Mo -2.18 0.60 -3.43; Mo -0.56 -2.19 -3.43"}, "other site 1": {"energy_over_the_lowest_site_eV": 0.224, "place": "a hexagon's centre", "nearest_neighbours_A": "3 S at 2.59", "height_over_the_clean_slab's_outermost_atom_A": 1.79, "most_displaced_atom_of_the_slab": "Mo, by 0.03 Å", "adatom's_Bader_charge_e": 1.02, "adatom's_Hirshfeld_moment_muB": 0.0, "cell's_moment_muB": 1.0, "atoms_around_the_adatom_A": "Al 0.00 0.00 0.00; S 0.00 1.87 -1.79; S -1.63 -0.95 -1.78; S 1.63 -0.95 -1.78; Mo -1.62 0.92 -3.32; Mo 1.62 0.92 -3.32; Mo 0.00 -1.88 -3.32; S -3.23 1.86 -1.79; S 3.24 1.86 -1.79; S 0.00 -3.74 -1.79"}}, "clean_surface": {"band_edges_on_a_Γ_centred_3x3_mesh_from_the_vacuum_eV": {"r²SCAN+rVV10": [-6.05, -4.64], "HSE06+D3(BJ)": [-6.31, -4.5]}, "the_same_at_the_k_points_of_the_adatom's_runs,_which_can_miss_the_edges": {"r²SCAN+rVV10": [-6.05, -4.45], "HSE06+D3(BJ)": [-6.31, -4.27]}}, "free_atom": {"moment_muB": {"r²SCAN+rVV10": 1.0, "rev-vdW-DF2": 1.0, "PBEsol": 1.0, "HSE06+D3(BJ)": 1.0}}, "notes_on_the_results": {"doubts": ["In r²SCAN+rVV10 the lowest site, saddle of the hop and other site 1 have partly filled or nearly touching levels, so the energy and moment there may depend on the cell and the k-mesh, and no polaron was sought.", "For the saddle of the hop, the program warned in HSE06+D3(BJ) of changed filling.", "For the lowest site, the program warned in HSE06+D3(BJ) of excitonic instability.", "For the saddle of the hop, the program warned in HSE06+D3(BJ) that it couldn't confirm the electronic state as the lowest.", "For the lowest site, the program warned in HSE06+D3(BJ) that the state's uneven filling of the k-points may be an artefact of exact exchange.", "In HSE06+D3(BJ) the lowest site has partly filled or nearly touching levels, so the energy and moment there may depend on the cell and the k-mesh, and no polaron was sought."]}, "run_times": ["r²SCAN+rVV10 scan of a sheet's lattice constant in the DFT code (3 atoms): 13 s on 8 vCPUs (AMD EPYC).", "r²SCAN+rVV10 relaxation of a clean slab (48 atoms): 180 s on 16 vCPUs (AMD EPYC).", "search for sites and paths on the learned potential PET-MAD-S v1.6.0 (49 atoms): 166 s on 8 vCPUs (AMD EPYC).", "r²SCAN+rVV10 single points that steer the search in the DFT code, 3 runs (49 atoms): 78 to 95 s each on 16 vCPUs (AMD EPYC).", "search for sites and paths on the learned potential PET-MAD-S v1.6.0, corrected to the DFT points so far, 3 runs (49 atoms): 109 to 213 s each on 8 vCPUs (AMD EPYC).", "r²SCAN+rVV10 points that settle a minimum, and its search for lower states, in the DFT code, 2 runs (49 atoms): 468 to 1,435 s each on 16 vCPUs (Intel Xeon).", "r²SCAN+rVV10 points that settle a saddle, and its search for lower states, in the DFT code (49 atoms): 524 s on 16 vCPUs (Intel Xeon).", "r²SCAN+rVV10 single point of a clean slab, with the search for lower states, in the DFT code (48 atoms): 331 s on 16 vCPUs (AMD EPYC 9755).", "r²SCAN+rVV10 states of a free atom in the DFT code (1 atoms): 222 s on 8 vCPUs (AMD EPYC).", "r²SCAN+rVV10 single point of a clean slab, for its band edges, in the DFT code (48 atoms): 10 s on 32 vCPUs (AMD EPYC).", "r²SCAN+rVV10 single points for the adatom's vibrations in the DFT code, 2 runs (49 atoms): 218 to 283 s each on 16 vCPUs (Intel Xeon).", "rev-vdW-DF2 scan of a sheet's lattice constant in the DFT code (3 atoms): 16 s on 8 vCPUs (AMD EPYC).", "rev-vdW-DF2 relaxation of a clean slab, 2 runs (48 atoms): 27 to 107 s each on 16 vCPUs (AMD EPYC 9755, Intel Xeon Platinum 8488C).", "rev-vdW-DF2 single point of a clean slab, with the search for lower states, in the DFT code (48 atoms): 84 s on 16 vCPUs (Intel Xeon).", "rev-vdW-DF2 states of a free atom in the DFT code (1 atoms): 147 s on 8 vCPUs (AMD EPYC).", "rev-vdW-DF2 points that settle a minimum, and its search for lower states, in the DFT code, 2 runs (49 atoms): 135 to 171 s each on 16 vCPUs (AMD EPYC, Intel Xeon).", "rev-vdW-DF2 points that settle a saddle, and its search for lower states, in the DFT code (49 atoms): 132 s on 16 vCPUs (Intel Xeon).", "PBEsol scan of a sheet's lattice constant in the DFT code (3 atoms): 12 s on 8 vCPUs (AMD EPYC).", "PBEsol relaxation of a clean slab, 2 runs (48 atoms): 10 to 94 s each on 16 vCPUs (AMD EPYC 9755).", "PBEsol single point of a clean slab, with the search for lower states, in the DFT code (48 atoms): 43 s on 16 vCPUs (AMD EPYC 9755).", "PBEsol states of a free atom in the DFT code (1 atoms): 65 s on 8 vCPUs (AMD EPYC).", "PBEsol points that settle a minimum, and its search for lower states, in the DFT code, 2 runs (49 atoms): 80 to 114 s each on 16 vCPUs (AMD EPYC, Intel Xeon).", "PBEsol points that settle a saddle, and its search for lower states, in the DFT code (49 atoms): 161 s on 16 vCPUs (AMD EPYC).", "HSE06+D3(BJ) single point of a clean slab, with the search for lower states, in the DFT code (48 atoms): 24 s on one H100.", "HSE06+D3(BJ) states of a free atom in the DFT code (1 atoms): 56 s on 8 vCPUs (AMD EPYC).", "HSE06+D3(BJ) single point of a clean slab, for its band edges, in the DFT code (48 atoms): 8 s on one H100.", "HSE06+D3(BJ) single points, with the search for lower states, in the DFT code (49 atoms): 1,649 s on 32 vCPUs (Intel Xeon)."]}